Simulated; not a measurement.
{"formula": "Ta3Nb3Sb2", "space_group": "Pmm2", "property": "relaxed structure and formation energy", "method": {"name": "r²SCAN", "program": "dft", "known_error": "On compounds other than oxides and halides in our tests, it missed measured formation enthalpies by 0.06 eV per atom and volumes by 1.6% on average. Its competing phases and elements may have used any of our builds. Put on one zero, their energies agreed within 0.13 meV per atom in nine of ten, but about one magnetic run in fifty ended in another state."}, "notes": ["A learned potential took the relaxation's first steps, and DFT finished it. No distortion of lower symmetry was looked for, except any that an order of spins or orbitals brings, so the crystal may be unstable against one.", "The values with spin–orbit coupling rest on a further run, with no atom moved. All the others leave it out.", "The hull is built from a list of measured and predicted phases of these elements, in the same method. Most of those were relaxed by a learned potential and then loosely by DFT, which in a few left the potential's cell as it was.", "In our tests the cohesive energies of 22 transition metals missed by 0.4 eV per atom on average, and a compound carries its elements' errors in proportion.", "The states at the Fermi level are averaged over about 0.1 eV.", "A label such as Ta1 counts that element's sites, in the structure's order.", "The formation energy is relative to bcc Ta, bcc Nb and rhombohedral Sb."], "values": {"formation_energy_eV_per_atom": -0.263, "energy_above_hull_meV_per_atom": 1, "cohesive_energy_eV_per_atom": 6.29, "band_gap_eV": 0.0, "states_at_fermi_level_per_eV_per_atom": 0.31, "unenhanced_sommerfeld_coefficient_mJ_per_K2_per_mol_of_atoms": 0.74, "density_g_per_cm3": 12.05, "volume_Å3_per_atom": 18.35, "magnetic_order": "none", "formation_energy_with_spin_orbit_eV_per_atom": -0.264, "band_gap_with_spin_orbit_eV": 0.0, "states_at_fermi_level_with_spin_orbit_per_eV_per_atom": 0.29, "dimensions_of_bonding": 3, "is_polar": true, "nearest_neighbours_Å": {"Nb–Nb": 2.63, "Ta–Nb": 2.63, "Ta–Ta": 2.64, "Nb–Sb": 2.94, "Ta–Sb": 2.94}, "neighbours": {"Ta1": "6 Nb (1 at 2.63, 1 at 2.65 and 4 at 3.23 Å), 4 Sb at 2.95 Å and 4 Ta at 3.22 Å", "Ta2": "4 Ta (1 at 2.64, 1 at 2.65 and 2 at 3.22 Å), 4 Sb (2 at 2.94 and 2 at 2.95 Å) and 6 Nb (2 at 3.22, 2 at 3.23 and 2 at 3.24 Å)", "Nb1": "6 Ta (1 at 2.63, 1 at 2.65 and 4 at 3.23 Å), 4 Sb (2 at 2.94 and 2 at 2.95 Å) and 4 Nb at 3.24 Å", "Nb2": "4 Nb (2 at 2.63 and 2 at 3.24 Å), 4 Sb at 2.95 Å and 6 Ta (2 at 3.22, 2 at 3.23 and 2 at 3.24 Å)", "Sb1": "6 Ta (4 at 2.94 and 2 at 2.95 Å) and 6 Nb at 2.95 Å [icosahedron]", "Sb2": "6 Nb (2 at 2.94 and 4 at 2.95 Å) and 6 Ta at 2.95 Å [icosahedron]"}, "lowest_mixture_of_other_formulas": [{"formula": "Nb3Sb", "space_group": "Pm-3n", "share_of_atoms": 0.5, "formation_energy_eV_per_atom": -0.364, "structure_is_from": "the Materials Project"}, {"formula": "Ta3Sb", "space_group": "Pm-3n", "share_of_atoms": 0.5, "formation_energy_eV_per_atom": -0.164, "structure_is_from": "the Materials Project"}], "energy_above_that_mixture_meV_per_atom": 1}, "structure": {"cell": {"a": 5.26, "b": 5.288, "c": 5.276}, "sites": [["Ta", "1a", 0, 0, 0], ["Ta", "2h", 0.5, 0.2496, 0.2474], ["Nb", "1a", 0, 0, 0.4986], ["Nb", "2f", 0.2503, 0.5, 0.7502], ["Sb", "1b", 0, 0.5, 0.2497], ["Sb", "1c", 0.5, 0, 0.7478]], "relaxed_in": "r²SCAN", "before_relaxation": {"source": "a calculated one from the Open Quantum Materials Database", "space_group": "Pmm2", "cell": {"a": 5.293, "b": 5.309, "c": 5.3}, "sites": [["Ta", "1a", 0, 0, 0], ["Ta", "2h", 0.5, 0.2496, 0.2486], ["Nb", "1a", 0, 0, 0.4985], ["Nb", "2f", 0.2503, 0.5, 0.7496], ["Sb", "1b", 0, 0.5, 0.2492], ["Sb", "1c", 0.5, 0, 0.7492]]}}, "notes_on_the_results": {"notes": ["Another structure of this formula, one from OQMD in space group R32, is level with the crystal, and has nearly the same volume.", "No lower state came from starting with parallel spins."]}, "run_times": {"relaxation_and_ground_state": ["The learned potential PET-MAD, first guess at the structure, which DFT may not use (8 atoms): 9 s on 4 vCPUs (AMD EPYC).", "r²SCAN single point, 5 runs (8 atoms): from 11 s (54 k-points, spin-polarised) to 31 s (250 k-points, spin-polarised, light settings) on 4 vCPUs (AMD EPYC), summing to 1.9 min.", "r²SCAN relaxation (8 atoms, 250 k-points, 5 steps): 13 s on 16 vCPUs (AMD EPYC).", "r²SCAN single point with band energies (8 atoms, 288 k-points, bands at 264 k-points): 14 s on 16 vCPUs (AMD EPYC).", "r²SCAN single point with density of states (8 atoms, 128 k-points, 1,024-point k-mesh for the density of states): 37 s on 4 vCPUs (AMD EPYC).", "r²SCAN+SOC single point with density of states (8 atoms, 128 k-points, 1,024-point k-mesh for the density of states): 30 s on 16 vCPUs (AMD EPYC).", "Together these used 26 vCPU-minutes."]}}